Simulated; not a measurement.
{"material": "amorphous SiO₂/largely crystalline HfO₂ with an oxide layer of 75% Yb and 25% Ti", "family": "dipole layers between amorphous silica and largely crystalline hafnia", "design": {"dopant": "Ti", "codopant": "Yb", "share": 75}, "added_cations_1e14_per_cm2": {"Ti": 1.81, "Yb": 5.44}, "method": "Learned potentials made this structure. NEP89 quenched the two films, and PET-MAD relaxed them, and then, with every mass set to 25 u, melted the middle of the stack at 5000 K, held it at 3200 K for 4.5 ps, cooled it to 1400 K in 9 ps and then to 100 K, and relaxed it. r²SCAN in VASP at 420 eV (PAW, Γ point, dipole correction) then relaxed it for up to 12 steps, towards 0.12 eV/Å. Atoms tagged 0 stayed where the potentials put them, and those tagged 2 moved as one body. A threshold shift is the vacuum step of a blank, which is the same stack with a layer of HfO₂, less this stack's. The learned potential is poor for open 4f shells, so it melted Lu in place of Yb, and only the DFT relaxation tells the two apart. There Yb is trivalent, with its 4f electrons held in the core, so their levels are left out of the gap. Our DFT code has no PAW file of Eu, Gd or Yb with 4f in the core, so VASP calculated these cells. The undoped ones are our DFT code's.", "check_against_measurements": "This method missed its check: for six elements, differences between mean shifts were 0.32 V off, where 0.25 was allowed and predicting no change gives 0.44. That supports a large change's direction, and not its size. The other quantities are unchecked. Measured with Ti alone, in other stacks: about +0.25 V for 1 nm of its oxide (Maeng et al., Applied Physics Letters 96, 082905, 2010). No measured shift was compared for Yb.", "limits": "There is no silicon channel, gate metal or fixed charge, and the layer was put at the interface by hand. The potentials have no explicit long-range electrostatics. PET-MAD's energies favour large dipoles more than r²SCAN's do, so it probably exaggerates differences between layers. The slab's free faces can set its gap. The melt's height is fixed by an assumed volume for each oxide, which the added thickness mostly repeats.", "note": "This is one small glass. Its step scatters from glass to glass by 0.6 to 1.2 V, depending on the layer, so only the mean of many is a prediction. A state's shares are of its weight inside VASP's PAW spheres, and another division would give other shares.", "zero_of_the_shifts": "The blank only adds HfO₂ to HfO₂, which should shift nothing, yet its vacuum step lies 0.26 ± 0.05 V from that of the stack with no layer, for an unknown cause. So the zero of these shifts is unsure by about that much, and those from the blank were mostly more negative than the measured ones. This layer's mean shift is negative from the blank and positive from the stack with no layer, so the calculation doesn't show which way it moves a threshold.", "threshold_shift_of_all_cells_V": {"mean": -0.137, "standard_error": 0.068, "cells": 126, "mean_from_the_stack_with_no_layer": 0.123}, "r2SCAN": {"vacuum_step_hafnia_less_silica_eV": -0.968, "slab_gap_eV": 3.202, "highest_filled_state_shares": {"O": 0.86, "Si": 0.0, "Hf": 0.0, "Yb": 0.13, "Ti": 0.0}, "lowest_empty_state_shares": {"O": 0.09, "Si": 0.0, "Hf": 0.03, "Yb": 0.03, "Ti": 0.85}, "threshold_shift_V": -0.616, "largest_force_left_eV_per_angstrom": 0.096, "dopants": {"Ti": {"effective_coordination_number": 4.53, "oxygen_bond_angstrom": 1.892, "share_of_its_oxygens_on_Si": 0.11, "share_of_its_oxygens_on_Hf": 0.67}, "Yb": {"effective_coordination_number": 4.86, "oxygen_bond_angstrom": 2.178, "share_of_its_oxygens_on_Si": 0.4, "share_of_its_oxygens_on_Hf": 0.64}}, "Si_O_Si_bridges": 42, "oxygens_on_one_Si": 13, "O_O_bonds": 0}, "structure_from_the_learned_potentials": {"cell_angstrom": [10.5, 10.5, 29.0], "elements": "O O Si O O O O Si O O O Si O O O Si O Si Si O O O O O O O Si O Si Si O O O Si O O Si O Si O Si O O O O Si O O Si O Si O O O O Si O O Si O O Si Si O O Si Si O Si Si O O O Hf O Hf O Hf Hf Hf Hf Hf O O O O O Hf O O O O O O O Hf O Hf O Hf O Hf O O Hf O Hf O Hf O O O Hf O O O O Hf O O O O O Hf O Hf Hf O O O Hf O Hf O O O O Hf O Hf O O O O O Yb O Yb Yb O Yb Yb O O O O O O O Ti O Ti O O Yb", "tags": "011101100111100111110100110110010101000001100110000011000111101100001101111222121222221211121211222122211122121111222122121211211211111122222121111111111111111111111", "positions_angstrom": [[8.967, 6.445, 8.229], [1.344, 1.584, 12.15], [2.282, 2.788, 11.634], [5.049, 7.056, 9.409], [9.405, 0.626, 8.115], [7.694, 10.449, 14.852], [9.267, 4.793, 10.336], [9.169, 3.607, 6.36], [5.308, 5.463, 5.402], [5.222, 3.65, 13.022], [7.41, 9.3, 12.462], [7.376, 9.053, 14.073], [2.656, 7.041, 11.164], [7.286, 8.563, 7.993], [1.901, 3.538, 7.642], [10.085, 1.327, 12.182], [7.76, 10.466, 10.064], [2.058, 4.383, 9.011], [9.293, 10.394, 9.544], [3.067, 9.417, 9.822], [4.008, 9.13, 7.482], [3.645, 4.732, 9.235], [6.119, 5.39, 7.834], [0.86, 5.498, 8.903], [5.758, 0.675, 11.463], [8.256, 1.24, 12.325], [3.455, 10.267, 8.478], [7.61, 3.969, 12.207], [3.413, 8.483, 11.167], [6.698, 5.622, 6.282], [3.082, 10.198, 5.32], [10.173, 0.555, 10.717], [2.336, 0.606, 7.654], [7.277, 0.15, 11.594], [7.866, 4.524, 5.935], [2.891, 9.285, 12.44], [9.377, 0.523, 6.488], [7.292, 7.122, 5.927], [1.704, 3.716, 6.04], [3.676, 7.601, 5.186], [1.979, 0.696, 6.059], [10.264, 0.544, 13.646], [5.867, 5.661, 11.385], [3.804, 6.419, 7.366], [4.608, 0.813, 9.0], [2.602, 3.207, 17.375], [5.772, 3.066, 10.444], [8.884, 2.026, 6.036], [8.414, 7.812, 8.904], [9.402, 3.874, 7.946], [4.685, 5.792, 8.557], [0.396, 0.261, 5.911], [1.642, 3.606, 10.383], [1.814, 10.115, 17.961], [2.661, 4.949, 5.477], [9.754, 5.168, 8.85], [0.123, 4.007, 5.678], [9.936, 2.978, 12.289], [6.066, 4.085, 11.72], [9.828, 5.471, 12.771], [7.521, 7.422, 10.26], [7.172, 8.71, 6.359], [9.142, 4.314, 11.864], [3.564, 1.975, 11.141], [8.358, 9.813, 5.99], [4.127, 9.036, 5.865], [3.829, 6.07, 5.784], [2.122, 2.226, 5.483], [5.971, 7.155, 10.716], [4.95, 1.618, 10.416], [5.762, 9.239, 5.693], [9.624, 8.807, 9.299], [5.944, 4.311, 17.908], [3.99, 4.225, 14.467], [8.979, 4.089, 17.865], [3.824, 9.476, 22.279], [0.322, 5.595, 23.759], [2.071, 1.64, 23.382], [2.136, 5.493, 19.657], [7.319, 4.232, 22.289], [5.694, 5.441, 19.615], [2.072, 6.892, 23.387], [9.062, 5.642, 21.807], [7.324, 8.04, 23.814], [9.059, 0.392, 21.796], [0.321, 8.038, 23.809], [3.689, 9.874, 20.096], [0.321, 4.229, 22.284], [4.792, 10.498, 17.732], [7.436, 6.456, 19.048], [3.486, 0.71, 15.004], [5.574, 8.362, 21.998], [2.424, 4.72, 17.87], [2.07, 5.641, 21.803], [2.06, 7.308, 18.992], [9.391, 6.126, 14.714], [7.319, 2.787, 23.811], [7.321, 9.478, 22.279], [9.068, 3.116, 21.995], [3.24, 10.02, 16.47], [9.07, 8.362, 21.995], [0.32, 9.477, 22.28], [7.316, 0.345, 23.753], [0.394, 4.535, 20.114], [8.3, 7.679, 17.736], [7.323, 1.44, 18.801], [9.067, 1.641, 23.381], [5.57, 3.115, 21.997], [1.636, 7.236, 15.536], [5.573, 5.644, 21.805], [3.084, 2.142, 18.573], [0.408, 5.636, 15.771], [8.99, 5.173, 19.61], [8.424, 4.253, 14.942], [3.823, 0.342, 23.752], [2.073, 3.112, 21.992], [0.322, 2.785, 23.804], [8.723, 0.385, 19.566], [5.568, 0.392, 21.793], [3.822, 8.037, 23.809], [7.307, 4.273, 20.254], [2.072, 8.362, 21.995], [4.897, 7.236, 19.212], [5.573, 6.891, 23.392], [7.262, 9.455, 20.108], [2.155, 0.6, 19.67], [5.569, 1.638, 23.382], [10.428, 7.987, 16.701], [9.801, 7.014, 19.103], [0.313, 0.344, 23.752], [5.47, 9.126, 19.178], [6.02, 8.326, 14.465], [0.587, 8.498, 18.61], [1.186, 2.697, 16.804], [1.487, 9.445, 15.336], [6.661, 2.648, 15.964], [7.318, 5.595, 23.769], [9.07, 6.892, 23.391], [3.818, 2.784, 23.811], [3.822, 4.229, 22.286], [2.068, 0.39, 21.799], [3.878, 4.598, 20.168], [3.821, 5.594, 23.761], [0.683, 7.331, 13.852], [0.439, 9.803, 20.159], [9.817, 9.893, 15.552], [3.731, 3.191, 16.196], [1.657, 5.963, 12.576], [5.455, 7.251, 16.042], [10.344, 1.638, 19.037], [8.14, 2.048, 14.489], [2.056, 0.129, 13.61], [5.587, 5.192, 15.344], [3.492, 8.03, 16.282], [8.696, 8.166, 14.539], [5.065, 8.27, 11.462], [7.831, 6.349, 16.283], [2.522, 3.867, 12.841], [9.373, 1.513, 16.197], [7.052, 4.441, 16.269], [6.51, 8.5, 17.484], [10.011, 2.581, 17.496], [9.159, 9.602, 18.038], [2.963, 5.938, 14.435], [5.625, 2.076, 17.748]]}, "structure_after_r2SCAN": {"cell_angstrom": [10.5, 10.5, 29.0], "elements": "O O Si O O O O Si O O O Si O O O Si O Si Si O O O O O O O Si O Si Si O O O Si O O Si O Si O Si O O O O Si O O Si O Si O O O O Si O O Si O O Si Si O O Si Si O Si Si O O O Hf O Hf O Hf Hf Hf Hf Hf O O O O O Hf O O O O O O O Hf O Hf O Hf O Hf O O Hf O Hf O Hf O O O Hf O O O O Hf O O O O O Hf O Hf Hf O O O Hf O Hf O O O O Hf O Hf O O O O O Yb O Yb Yb O Yb Yb O O O O O O O Ti O Ti O O Yb", "tags": "011101100111100111110100110110010101000001100110000011000111101100001101111222121222221211121211222122211122121111222122121211211211111122222121111111111111111111111", "positions_angstrom": [[8.967, 6.445, 8.229], [1.335, 1.66, 12.114], [2.29, 2.855, 11.62], [5.063, 7.063, 9.391], [9.405, 0.626, 8.115], [7.635, 10.649, 14.754], [9.248, 4.8, 10.331], [9.169, 3.607, 6.36], [5.308, 5.463, 5.402], [5.212, 3.679, 13.002], [7.404, 9.362, 12.431], [7.315, 9.215, 14.052], [2.682, 7.021, 11.106], [7.286, 8.563, 7.993], [1.901, 3.538, 7.642], [10.073, 1.38, 12.144], [7.753, 10.481, 10.032], [2.06, 4.393, 9.004], [9.294, 10.399, 9.538], [3.064, 9.427, 9.826], [4.008, 9.13, 7.482], [3.647, 4.732, 9.233], [6.119, 5.39, 7.834], [0.86, 5.498, 8.903], [5.755, 0.726, 11.451], [8.259, 1.31, 12.25], [3.455, 10.267, 8.478], [7.603, 3.988, 12.221], [3.423, 8.471, 11.144], [6.698, 5.622, 6.282], [3.082, 10.198, 5.32], [10.18, 0.588, 10.691], [2.336, 0.606, 7.654], [7.273, 0.201, 11.556], [7.866, 4.524, 5.935], [2.886, 9.22, 12.443], [9.377, 0.523, 6.488], [7.292, 7.122, 5.927], [1.704, 3.716, 6.04], [3.676, 7.601, 5.186], [1.979, 0.696, 6.059], [10.27, 0.556, 13.564], [5.882, 5.684, 11.377], [3.804, 6.419, 7.366], [4.608, 0.813, 9.0], [2.509, 3.433, 17.243], [5.784, 3.101, 10.415], [8.884, 2.026, 6.036], [8.414, 7.812, 8.904], [9.402, 3.874, 7.946], [4.685, 5.792, 8.557], [0.396, 0.261, 5.911], [1.623, 3.618, 10.358], [1.73, 10.325, 17.83], [2.661, 4.949, 5.477], [9.754, 5.168, 8.85], [0.123, 4.007, 5.678], [9.925, 3.036, 12.318], [6.062, 4.108, 11.702], [9.796, 5.557, 12.747], [7.533, 7.434, 10.263], [7.172, 8.71, 6.359], [9.134, 4.366, 11.871], [3.57, 2.031, 11.131], [8.358, 9.813, 5.99], [4.127, 9.036, 5.865], [3.829, 6.07, 5.784], [2.122, 2.226, 5.483], [5.98, 7.174, 10.701], [4.947, 1.655, 10.396], [5.762, 9.239, 5.693], [9.626, 8.809, 9.302], [5.834, 4.538, 17.788], [3.985, 4.376, 14.405], [8.835, 4.333, 17.727], [3.708, 9.793, 22.1], [0.207, 5.912, 23.58], [1.956, 1.956, 23.204], [2.031, 5.733, 19.493], [7.204, 4.549, 22.11], [5.587, 5.699, 19.46], [1.957, 7.209, 23.208], [8.947, 5.959, 21.629], [7.209, 8.357, 23.635], [8.944, 0.708, 21.617], [0.206, 8.355, 23.631], [3.579, 10.132, 19.948], [0.206, 4.546, 22.106], [4.719, 10.744, 17.628], [7.32, 6.711, 18.893], [3.446, 0.829, 14.894], [5.459, 8.679, 21.82], [2.376, 4.958, 17.721], [1.955, 5.958, 21.625], [1.944, 7.531, 18.816], [9.357, 6.314, 14.663], [7.204, 3.104, 23.633], [7.206, 9.795, 22.101], [8.953, 3.433, 21.817], [3.183, 10.179, 16.381], [8.955, 8.679, 21.816], [0.205, 9.794, 22.102], [7.201, 0.662, 23.575], [0.278, 4.816, 19.945], [8.204, 7.935, 17.598], [7.344, 1.732, 18.592], [8.952, 1.958, 23.203], [5.454, 3.432, 21.819], [1.586, 7.402, 15.481], [5.458, 5.961, 21.627], [2.934, 2.379, 18.458], [0.335, 5.826, 15.753], [8.876, 5.455, 19.462], [8.39, 4.444, 14.869], [3.708, 0.659, 23.574], [1.958, 3.429, 21.814], [0.206, 3.102, 23.626], [8.671, 0.63, 19.397], [5.453, 0.709, 21.615], [3.707, 8.354, 23.631], [7.2, 4.563, 20.1], [1.956, 8.679, 21.816], [4.801, 7.488, 19.038], [5.458, 7.208, 23.213], [7.162, 9.764, 19.943], [2.018, 0.855, 19.511], [5.454, 1.955, 23.204], [10.371, 8.187, 16.6], [9.668, 7.298, 18.988], [0.198, 0.661, 23.573], [5.366, 9.377, 19.058], [5.951, 8.507, 14.451], [0.484, 8.734, 18.476], [1.085, 2.979, 16.644], [1.458, 9.577, 15.265], [6.6, 2.85, 15.862], [7.203, 5.912, 23.591], [8.955, 7.209, 23.212], [3.703, 3.101, 23.633], [3.706, 4.546, 22.107], [1.953, 0.706, 21.621], [3.771, 4.871, 20.017], [3.706, 5.911, 23.582], [0.603, 7.452, 13.807], [0.304, 10.07, 20.002], [9.77, 10.101, 15.476], [3.68, 3.352, 16.102], [1.609, 6.061, 12.56], [5.377, 7.398, 16.007], [10.308, 1.873, 18.868], [8.026, 2.258, 14.365], [2.048, 0.163, 13.508], [5.545, 5.372, 15.23], [3.437, 8.201, 16.218], [8.636, 8.354, 14.557], [5.073, 8.288, 11.44], [7.762, 6.543, 16.201], [2.526, 3.97, 12.793], [9.311, 1.738, 16.029], [7.043, 4.652, 16.198], [6.422, 8.74, 17.373], [9.903, 2.83, 17.337], [9.087, 9.844, 17.876], [2.892, 6.052, 14.393], [5.572, 2.306, 17.62]]}, "run_times": ["melt and quench of 2 cells with the learned potential PET-MAD, 64 runs (165 atoms): 2,220 to 6,643 s each on 4 vCPUs (AMD EPYC, Intel Xeon).", "r²SCAN relaxation in VASP, 127 runs (165 atoms): 1,233 to 15,288 s each on 16 vCPUs (AMD EPYC, Intel Xeon).", "HSE06 single point in VASP, 4 runs (165 atoms): 1,239 to 1,842 s each on 16 vCPUs (AMD EPYC, Intel Xeon)."]}